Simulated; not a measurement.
{"formula": "Cr5MnRh6", "space_group": "Cmmm", "property": "orbital make-up of the electronic states", "method": {"name": "r²SCAN, with Löwdin's projections of the states", "program": "our DFT code", "known_error": "In our tests on 61 crystals, our DFT code and VASP agreed within 0.05 eV on a centre and 1 point on a share nine times in ten, but another choice of orbitals often changes a share by 10 to 60% of itself, and typically moves a centre by 0.1 eV, or by 0.3 for an early metal's d and 0.7 for a metal's p."}, "notes": ["Our DFT code projects the states on free atoms' orbitals, made orthogonal by Löwdin's method, and our own script averages over energy, so counts and shares are approximate.", "A shell's centre is the mean energy of the middle 80% of its filled states, over all its element's atoms, and its marks are the means around their 10% and 90% points. Its count includes its share of the bonds, so a formally empty shell has one too.", "Energies are from the Fermi level, and states are counted down to −12 eV, or −17 for Cr 3d. A shell may have gaps between its marks, so its centre is a mean and needn't be a level. Weight in a distant band can pull a mark far out, and the centre too.", "Densities of states are of both spins, and are converged to about 5%, except beside narrow peaks and in dips. Those at the Fermi level are averaged over about 0.1 eV, so beside a steep edge they take in its tail.", "The rest of the states lies in shells that aren't named, such as most elements' outer s, or in no orbital, as between the atoms. Most metals' empty p shells aren't projected on, so their neighbours' counts and shares take in part of that weight.", "The remaining notes are on the crystal's structure and ground state.", "r²SCAN can give a metal moments that are too large, or that the real one lacks, and can choose the wrong order.", "r²SCAN's large moments on Cr made several metals' volumes over 5% too large in our tests."], "structure": {"cell": {"a": 3.858, "b": 11.594, "c": 7.306}, "sites": [["Cr", "2a", 0, 0, 0], ["Cr", "4i", 0, 0.3323, 0], ["Cr", "4j", 0, 0.333, 0.5], ["Mn", "2d", 0, 0, 0.5], ["Rh", "4l", 0, 0.5, 0.2488], ["Rh", "8n", 0, 0.1664, 0.2496]], "relaxed_in": "r²SCAN", "starting_structure": "a calculated one from the Alexandria database"}, "values": {"filled_shells": {"Cr 3d": {"electrons_per_atom": 4.9, "centre_eV": -1.99, "lower_mark_eV": -4.3, "upper_mark_eV": -0.5}, "Mn 3d": {"electrons_per_atom": 5.5, "centre_eV": -2.92, "lower_mark_eV": -4.6, "upper_mark_eV": -1.0}, "Rh 4d": {"electrons_per_atom": 8.3, "centre_eV": -2.81, "lower_mark_eV": -4.7, "upper_mark_eV": -0.8}}, "states_at_the_fermi_level_per_eV_per_atom": 0.97, "mean_states_per_eV_per_atom_in_ranges_from_the_fermi_level": {"−1.5 to 0 eV": 1.41, "−0.3 to 0 eV": 0.99, "0 to 0.3 eV": 0.86, "0 to 1.5 eV": 0.6}, "shares_at_the_fermi_level_percent": {"Cr 3d": 38, "Rh 4d": 36, "Mn 3d": 4, "the rest": 22}, "states_at_the_fermi_level_per_eV_per_atom_of_its_element": {"Cr 3d": 0.89, "Mn 3d": 0.47, "Rh 4d": 0.7}}, "ground_state": {"method": "r²SCAN", "program": "our DFT code", "energy_above_hull_meV_per_atom": 0, "magnetic_order": "antiferromagnetic"}, "notes_on_the_results": {"notes": ["Within 1.5 eV of the Fermi level the density of states, per eV and atom and averaged over about 0.1 eV, is highest (1.90) at −0.75 eV. Within 1.5 eV of the Fermi level it is lowest (0.094) at the upper end of that range."]}, "run_times": {"this_property": ["Our DFT code, r²SCAN single point with density of states (24 atoms, 135 k-points, 918-point k-mesh for the density of states, spin-polarised): 2.4 min on 16 vCPUs (AMD EPYC)."]}}